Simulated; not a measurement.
{"formula": "Ba2P2S6", "space_group": "P2_1/c", "property": "Seebeck coefficient against doping and temperature", "of": {"carriers": "electrons"}, "method": {"name": "Boltzmann equation at a constant relaxation time, on HSE06's bands with spin–orbit coupling, as our own script fitted them to its levels and r²SCAN's", "program": "The DFT code and BoltzTraP2 26.3.1", "known_error": "In our only tests with gaps over 1 eV in r²SCAN, on three oxides and TiCoSb, whose gaps reach 2.2 eV, it fell short of all 14 measured coefficients, typically by a third. Our checks add no k-points between the lines that a note describes, so a value can occasionally be off by several times what they show, above all where many bands cross near an edge, as in a supercell."}, "notes": ["Each mass is that of one parabolic band with as many electrons and the same conductivity or Seebeck coefficient.", "The values without an axis are for grains of all orientations side by side. In so low a symmetry the axes are the conductivity's principal ones, which are found anew at each doping and temperature.", "While one sign of carrier conducts, the coefficient depends on how the relaxation time changes with energy, and not on its length. The second set of values has scattering in proportion to the density of states, which in doped crystals missed measurements by more, nearly always falling short, and sometimes had the wrong sign.", "The highest power factor is sought among the dopings of 10¹⁷ to 10²¹ per cm³ that give the coefficient the carriers' own sign, and leave the Fermi level within 0.5 eV of the gap.", "Doping only moves the Fermi level in the static crystal's bands, which is crude at 10²¹ per cm³. Phonon drag and polarons are left out, and whether the crystal can be so doped or so heated isn't calculated.", "The remaining notes are on the crystal's structure and ground state.", "The gap in r²SCAN+rVV10 is typically 20 to 30% too narrow, by our tests."], "structure": {"cell": {"a": 6.738, "b": 7.568, "c": 11.951, "beta": 123.17}, "sites": [["Ba", "4e", 0.2103, 0.0932, 0.2497], ["P", "4e", 0.1067, 0.6154, 0.061], ["S", "4e", 0.1369, 0.2054, 0.9622], ["S", "4e", 0.283, 0.7023, 0.9784], ["S", "4e", 0.3136, 0.5265, 0.2508]], "relaxed_in": "r²SCAN+rVV10", "starting_structure": "a measured one from the Crystallography Open Database"}, "values": {"net_doping_per_cm3": [1e+18, 1e+19, 1e+20, 1e+21], "seebeck_coefficient_microvolt_per_K": {"300 K": [-661, -462, -264, -75], "600 K": [-719, -521, -323, -128], "900 K": [-755, -557, -358, -162]}, "seebeck_coefficient_with_scattering_by_density_of_states_microvolt_per_K": {"300 K": [-642, -444, -246, -51], "600 K": [-695, -496, -298, -100], "900 K": [-730, -531, -333, -136]}, "seebeck_coefficient_by_axis_microvolt_per_K": {"best conducting": {"300 K": [-657, -458, -260, -72], "600 K": [-715, -517, -318, -124], "900 K": [-749, -551, -352, -156]}, "second": {"300 K": [-664, -466, -268, -78], "600 K": [-717, -519, -320, -121], "900 K": [-747, -549, -350, -151]}, "third": {"300 K": [-666, -467, -268, -80], "600 K": [-732, -534, -336, -148], "900 K": [-778, -579, -381, -189]}}, "conductivity_over_relaxation_time_1e18_per_ohm_m_s": {"300 K": [0.021, 0.21, 2.0, 17], "600 K": [0.016, 0.16, 1.6, 13], "900 K": [0.013, 0.13, 1.3, 11]}, "conductivity_over_relaxation_time_by_axis_1e18_per_ohm_m_s": {"best conducting": {"300 K": [0.032, 0.32, 3.1, 25], "600 K": [0.024, 0.24, 2.4, 20], "900 K": [0.018, 0.18, 1.8, 16]}, "second": {"300 K": [0.018, 0.18, 1.8, 15], "600 K": [0.014, 0.14, 1.4, 12], "900 K": [0.011, 0.11, 1.1, 9.2]}, "third": {"300 K": [0.012, 0.12, 1.2, 10], "600 K": [0.01, 0.1, 1.0, 8.9], "900 K": [0.0087, 0.087, 0.87, 8.0]}}, "fermi_level_above_the_conduction_band_bottom_eV": {"300 K": [-0.14, -0.08, -0.02, 0.08], "600 K": [-0.33, -0.22, -0.09, 0.05], "900 K": [-0.55, -0.37, -0.19, 0.02]}, "conductivity_mass_in_electron_masses": {"300 K": [1.4, 1.4, 1.4, 1.7], "600 K": [1.7, 1.7, 1.8, 2.1], "900 K": [2.2, 2.2, 2.2, 2.6]}, "seebeck_mass_in_electron_masses": {"300 K": [3.7, 3.6, 3.5, 2.6], "600 K": [2.9, 2.9, 2.8, 2.5], "900 K": [2.5, 2.5, 2.5, 2.3]}, "highest_power_factor_over_relaxation_time_1e10_W_per_m_K2_s": {"300 K": 17, "600 K": 25, "900 K": 30}, "doping_at_that_power_factor_per_cm3": {"300 K": 3e+20, "600 K": 5e+20, "900 K": 7e+20}, "seebeck_coefficient_at_that_power_factor_microvolt_per_K": {"300 K": -179, "600 K": -185, "900 K": -188}, "gap_of_these_bands_eV": 4.29}, "ground_state": {"method": "r²SCAN+rVV10", "program": "dft", "energy_above_hull_meV_per_atom": 0, "magnetic_order": "none"}, "notes_on_the_results": {"notes": ["The bands are r²SCAN's, corrected by a fit to HSE06's own levels at 35 k-points. Near the edges the fit misses a point that is left out of it by about 4 meV, on average.", "The bands have a gap of 4.29 eV, against a gap of 3.58 eV in r²SCAN with spin–orbit coupling.", "Within 0.3 eV of their bottom, the conduction bands have minima at the zone-boundary point k = (0.5, 0, 0) (one valley), at the zone-boundary point k = (0.5, 0, 0) (one valley, 0.17 eV higher) and at Γ (one valley, 0.26 eV higher). Here k is in the reciprocal axes of the conventional cell. Valleys with a barrier of under 15 meV between them count as one. Where two bands cross, the interpolation can make the crossing look like a valley.", "The sums count the calculated bands' states within 1.2 eV of the band edges, with BoltzTraP2's limit on the Fermi function's argument (fd._FD_XMAX) set to 60. For the second set, our script finds the mean squared velocity at each energy in bins of 0.005 meV, on up to eight randomly shifted k-meshes.", "BoltzTraP2 interpolated the bands from 1,430 k-points that symmetry leaves distinct, and misses further points near the edges by about 1 meV. The crystal's lattice planes lie up to 10.0 Å apart, so each k-point near a band edge was put on a line of 16 across the zone, at right angles to those planes. As a check, the sums were repeated with lines of half as many, and with a Fourier series that is smoother from one line to the next, each time with other random shifts. That changes the given tables of Seebeck coefficients and conductivities by 2% or less, with a coefficient's size taken as at least 86 μV/K and at most 500."]}, "run_times": {"this_property": ["r²SCAN single point (20 atoms, 24 k-points): 14 s on 4 vCPUs (AMD EPYC).", "r²SCAN single point (20 atoms, 72 k-points): 11 s on 16 vCPUs (AMD EPYC).", "r²SCAN single point with band energies, 2 runs (20 atoms, 24 k-points): 9 s (bands at 31 k-points) and 14 s (bands at 52 k-points) on 16 vCPUs (AMD EPYC).", "r²SCAN+SOC single point with band energies, 20 runs (20 atoms, 24 k-points): from 13 s (bands at 2 k-points) to 6.5 min (bands at 94 k-points) on 16 vCPUs, summing to 50 min.", "Gaussian-process model of a hybrid's correction to the bands, 3 runs: 3 s each on 4 vCPUs (AMD EPYC), summing to 9 s.", "HSE06+SOC single point with band energies, 2 runs (20 atoms, 8 k-points, light settings): 2.8 min (bands at 12 k-points) and 3.7 min (bands at 18 k-points) on 32 vCPUs (AMD EPYC).", "BoltzTraP2, band interpolation and Boltzmann transport, 3 runs (20 atoms, 25 bands): from 24 s (718 irreducible k-points) to 39 s (1,430 irreducible k-points) on 4 vCPUs (AMD EPYC), summing to 92 s.", "BoltzTraP2, band interpolation and search for valleys (20 atoms, 25 bands, 308 irreducible k-points): 4 s on 4 vCPUs (AMD EPYC).", "Together these used 17 vCPU-hours."]}}